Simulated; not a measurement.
{"formula": "PtN2", "space_group": "Pa-3", "property": "orbital make-up of the electronic states", "method": {"name": "r²SCAN, with Löwdin's projections of the states", "program": "our DFT code", "known_error": "In our tests on 61 crystals, our DFT code and VASP agreed within 0.05 eV on a centre and 1 point on a share nine times in ten, but another choice of orbitals often changes a share by 10 to 60% of itself, and typically moves a centre by 0.1 eV, or by 0.3 for an early metal's d and 0.7 for a metal's p."}, "notes": ["Our DFT code projects the states on free atoms' orbitals, made orthogonal by Löwdin's method, and our own script averages over energy, so counts and shares are approximate.", "A shell's centre is the mean energy of the middle 80% of its filled states, over all its element's atoms, and its marks are the means around their 10% and 90% points. Its count includes its share of the bonds, so a formally empty shell has one too.", "What a shell has below the lowest energy that is counted, as in the 2s bands of N, O and F, is left out, so its count can be short.", "Energies are from the valence-band top, and states are counted down to −12 eV. A shell may have gaps between its marks, so its centre is a mean and needn't be a level. Weight in a distant band can pull a mark far out, and the centre too.", "The shares of the highest filled and the lowest empty state are means over any states that are degenerate with them. Those within 0.3 eV can differ, since a flatter band nearby can outweigh that state.", "The rest of the states lies in shells that aren't named, such as most elements' outer s, or in no orbital, as between the atoms. Most metals' empty p shells aren't projected on, so their neighbours' counts and shares take in part of that weight.", "These states are calculated without spin–orbit coupling, which would split Pt 5d.", "The remaining notes are on the crystal's structure and ground state.", "The gap in r²SCAN is typically 20 to 30% too narrow, by our tests."], "caution": "The crystal's structure or ground state is in some doubt; see the notes after the results.", "values": {"filled_shells": {"Pt 5d": {"electrons_per_atom": 7.9, "centre_eV": -4.12, "lower_mark_eV": -8.1, "upper_mark_eV": -2.2}, "N 2p": {"electrons_per_atom": 3.6, "centre_eV": -5.61, "lower_mark_eV": -8.9, "upper_mark_eV": -1.3}}, "shares_within_0.3_eV_of_the_valence_band_top_percent": {"N 2p": 79, "Pt 5d": 16, "the rest": 4}, "shares_within_0.3_eV_of_the_conduction_band_bottom_percent": {"Pt 5d": 54, "N 2p": 29, "the rest": 18}, "shares_of_the_highest_filled_state_percent": {"N 2p": 81, "Pt 5d": 15, "the rest": 4}, "shares_of_the_lowest_empty_state_percent": {"Pt 5d": 58, "N 2p": 19, "the rest": 23}}, "structure": {"cell": {"a": 4.82}, "sites": [["Pt", "4a", 0, 0, 0], ["N", "8c", 0.4151, 0.4151, 0.4151]], "relaxed_in": "r²SCAN", "starting_structure": "a calculated one from the Open Quantum Materials Database"}, "ground_state": {"method": "r²SCAN", "program": "our DFT code", "energy_above_hull_meV_per_atom": 359, "magnetic_order": "none"}, "notes_on_the_results": {"notes": ["The remaining notes are on the crystal's structure and ground state.", "Learned potentials relaxed some other structures of this formula and put them higher, and DFT didn't calculate them, so one may still be lower."]}, "run_times": {"this_property": ["Our DFT code, r²SCAN single point with density of states (12 atoms, 5×5×5 k-mesh, 12×12×12 k-mesh for the density of states): 6 s on 16 vCPUs (AMD EPYC)."]}}